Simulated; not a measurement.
{"formula": "Ba4Sr3", "space_group": "P6/mmm", "property": "relaxed structure and formation energy", "method": {"name": "r²SCAN", "program": "dft", "known_error": "On alloys and other crystals with few anions or none in our tests, it missed measured formation enthalpies by 0.05 eV per atom and volumes by 1.5% on average. Its competing phases and elements may have used any of our builds. Put on one zero, their energies agreed within 0.13 meV per atom in nine of ten, but about one magnetic run in fifty ended in another state."}, "notes": ["A learned potential took the relaxation's first steps, and DFT finished it. No distortion of lower symmetry was looked for, except any that an order of spins or orbitals brings, so the crystal may be unstable against one.", "The hull is built from a list of measured and predicted phases of these elements, in the same method. Most of those were relaxed by a learned potential and then loosely by DFT, which in a few left the potential's cell as it was.", "The states at the Fermi level are averaged over about 0.1 eV.", "A label such as Ba1 counts that element's sites, in the structure's order.", "The formation energy is relative to bcc Ba and fcc Sr (ferromagnetic in r²SCAN, unlike the real metal; the moments lower that metal by about 8 meV per Sr atom)."], "caution": "Some of these results are doubtful; see the notes after them.", "structure": {"cell": {"a": 8.117, "c": 8.057}, "sites": [["Ba", "2c", "1/3", "2/3", 0], ["Ba", "2e", 0, 0, 0.2443], ["Sr", "3g", 0.5, 0, 0.5]], "relaxed_in": "r²SCAN", "before_relaxation": {"source": "a calculated one from the Alexandria database", "space_group": "P6/mmm", "cell": {"a": 7.93, "c": 7.997}, "sites": [["Ba", "2c", "1/3", "2/3", 0], ["Ba", "2e", 0, 0, 0.2441], ["Sr", "3g", 0.5, 0, 0.5]]}}, "values": {"formation_energy_eV_per_atom": 0.015, "energy_above_hull_meV_per_atom": 32, "cohesive_energy_eV_per_atom": 1.92, "band_gap_eV": 0.0, "states_at_fermi_level_per_eV_per_atom": 0.84, "unenhanced_sommerfeld_coefficient_mJ_per_K2_per_mol_of_atoms": 1.98, "density_g_per_cm3": 2.93, "volume_Å3_per_atom": 65.68, "magnetic_order": "ferromagnetic", "kind_of_order_is_decided_in_this_method": true, "net_moment_μB_per_formula_unit": 0.84, "dimensions_of_bonding": 3, "is_polar": false, "nearest_neighbours_Å": {"Ba–Ba": 3.94, "Sr–Sr": 4.06, "Ba–Sr": 4.55}, "neighbours": {"Ba1": "6 Sr at 4.66 Å and 9 Ba (3 at 4.69 and 6 at 5.08 Å)", "Ba2": "8 Ba (1 at 3.94, 1 at 4.12 and 6 at 5.08 Å) and 6 Sr at 4.55 Å", "Sr": "4 Sr at 4.06 Å and 8 Ba (4 at 4.55 and 4 at 4.66 Å) [icosahedron]"}, "lowest_mixture_of_other_formulas": [{"formula": "Ba13Sr2", "space_group": "P-1", "share_of_atoms": 0.636, "formation_energy_eV_per_atom": -0.022, "structure_is_from": "Alexandria"}, {"formula": "BaSr17", "space_group": "C2/m", "share_of_atoms": 0.364, "formation_energy_eV_per_atom": -0.006, "structure_is_by_analogy": true}], "energy_above_that_mixture_meV_per_atom": 32}, "notes_on_the_results": {"notes": ["Another structure of this formula, one from Alexandria in space group I4/mmm, lies 2 meV per atom below the crystal, which counts as a tie, and its volume is about 7% smaller.", "DFT often gives a metal weak moments that the real one lacks, so this one's may not be real."]}, "run_times": {"relaxation_and_ground_state": ["The learned potential PET-MAD, first guess at the structure, which DFT may not use (7 atoms): 9 s on 4 vCPUs (AMD EPYC).", "r²SCAN single point, 8 runs (7 atoms): from 14 s (5×5×5 k-mesh, light settings) to 1.9 min (5×5×5 k-mesh, spin-polarised, light settings) on 4 vCPUs (Intel Xeon), summing to 6.7 min.", "r²SCAN single point, 2 runs (14 atoms, 75 k-points, spin-polarised, light settings): 34 to 39 s each on 16 vCPUs (Intel Xeon).", "r²SCAN relaxation, 7 runs (spin-polarised): from 17 s (7 atoms, 5×5×5 k-mesh, 2 steps) to 50 s (7 atoms, 6×6×6 k-mesh, 4 steps) on 16 vCPUs (Intel Xeon), summing to 3.4 min.", "r²SCAN single point with band energies (7 atoms, 6×6×6 k-mesh, bands at 58 k-points, spin-polarised): 53 s on 16 vCPUs (Intel Xeon).", "Together these used 1.9 vCPU-hours."]}}